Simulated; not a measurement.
{"formula": "LiNb10O18", "space_group": "P2_1/c", "property": "vacancy", "of": {"defect": "Nb vacancy", "charge": 0}, "method": {"name": "r²SCAN supercell, relaxed in a fixed cell", "program": "dft", "known_error": "In 25 pure metals the vacancy's energy was 0.3 eV from the measured one on average and up to 1.1 eV off; no alloy or metallic compound was checked, and of magnetic compounds only two oxides, whose O vacancies were 0.3 and 0.9 eV too high."}, "notes": ["An element's sites are numbered in the order in which the structure lists them."], "caution": "The crystal's structure or ground state is in some doubt; see the notes after the results.", "values": {"formation_energy_with_its_atom_put_in_its_element_eV": null, "element_as": null, "change_of_net_moment_muB": null}, "structure": {"cell": {"a": 7.895, "b": 9.393, "c": 10.229, "beta": 110.25}, "sites": [["Li", "2a", 0, 0, 0], ["Nb", "4e", 0.0065, 0.1154, 0.6704], ["Nb", "4e", 0.1762, 0.6259, 0.1252], ["Nb", "4e", 0.1979, 0.1251, 0.4823], ["Nb", "4e", 0.3927, 0.1104, 0.2695], ["Nb", "4e", 0.3856, 0.6388, 0.4414], ["O", "4e", 0.0118, 0.2391, 0.85], ["O", "4e", 0.1913, 0.7449, 0.4637], ["O", "4e", 0.2012, 0.0021, 0.3001], ["O", "4e", 0.1947, 0.5145, 0.3062], ["O", "4e", 0.2038, 0.2461, 0.1455], ["O", "4e", 0.4102, 0.0087, 0.0916], ["O", "4e", 0.3975, 0.5034, 0.1114], ["O", "4e", 0.4126, 0.7292, 0.2793], ["O", "4e", 0.4218, 0.2377, 0.4291]], "relaxed_in": "r²SCAN", "starting_structure": "a calculated one from the Materials Project"}, "ground_state": {"method": "r²SCAN", "program": "dft", "energy_above_hull_meV_per_atom": 32, "magnetic_order": "none", "kind_of_order_is_decided_in_this_method": false}, "notes_on_the_results": {"notes": ["Its energy isn't settled. Of the 70 atoms over 5.0 Å away, it moves 2 by more than the 0.5 Å that is allowed. The largest such move is Li's 1.07 Å, so the supercell may be too small for it, or the crystal unstable. The crystal itself has a lower form, into which the defect lets it relax. With the atom put back, the supercell of 116 atoms relaxes to 15 meV per atom under the crystal, or 1.76 eV in all. There Li has moved furthest, by 1.46 Å, and to within 0.1 Å the space group is P1. In a supercell of 116 atoms that repeats every 10.5 Å, the calculation gave 1.46 eV for the vacancy on Nb5, against bcc Nb (space group Im-3m). The vacancy is set against the supercell relaxed without it, which lies 1.76 eV under the undistorted crystal. The cell's net moment changed by 0.94 μB. A lone vacancy's energy in this crystal may be very different, so nothing here counts as a value. A learned potential (PET-OMat) finds the crystal itself ready to distort, as DFT does, so DFT started from the undistorted crystal. Other minima weren't looked for, and one may be lower.", "The remaining notes are on the crystal's structure and ground state.", "The magnetic order is undecided, since the lowest states are too close to rank with confidence.", "The ground state's Fermi level lies about 0.3 eV above a gap of about 0.4 eV, with 2 electrons between them for every 58 atoms."]}, "run_times": {"this_property": ["Choice of a supercell: 1 s on 16 vCPUs (AMD EPYC).", "The learned potential PET-OMat, relaxations of a supercell with a vacancy (115 atoms, 5 defect positions): 2.1 min on 16 vCPUs (Intel Xeon).", "r²SCAN relaxation in a fixed cell, 3 runs (115 atoms, 12 k-points): from 13 s (spin-polarised, 9 steps) to 14 s (25 steps) on one H100 GPU, summing to 39 s.", "r²SCAN relaxation in a fixed cell, 6 runs (12 k-points): from 3.1 min (116 atoms, 10 steps) to 6.3 min (115 atoms, 21 steps) on 16 vCPUs, summing to 32 min.", "r²SCAN single point, 11 runs: from 59 s (58 atoms, 192 k-points) to 6.5 min (116 atoms, 96 k-points) on 16 vCPUs, summing to 36 min.", "r²SCAN single point (58 atoms, 24 k-points): 40 s on 4 vCPUs (Intel Xeon 6975P-C).", "r²SCAN single point (115 atoms, 12 k-points, spin-polarised): 7 s on one H100 GPU.", "r²SCAN single point (115 atoms, 96 k-points, spin-polarised): 7.9 min on 32 vCPUs (AMD EPYC).", "Together these used 23 vCPU-hours and 46 s of an H100.", "Its runs, timed or not, include those on the perfect crystal, but not any shared ones behind its element's energy."]}}